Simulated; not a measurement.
{"formula": "Pb3Ga3Ge2SbO14", "space_group": "P321", "property": "Seebeck coefficient against doping and temperature", "of": {"carriers": "holes"}, "method": {"name": "Boltzmann equation at a constant relaxation time, on HSE06's bands with spin–orbit coupling, as our own script fitted them to its levels and r²SCAN's", "program": "The DFT code and BoltzTraP2 26.3.1", "known_error": "In our only tests with gaps over 1 eV in r²SCAN, on three oxides and TiCoSb, whose gaps reach 2.2 eV, it fell short of all 14 measured coefficients, typically by a third."}, "notes": ["BoltzTraP2 interpolated the bands from 64 k-points that symmetry leaves distinct, and misses further points near the edges by about 3 meV.", "Each mass is that of one parabolic band with as many holes and the same conductivity or Seebeck coefficient.", "The values without an axis are for grains of all orientations side by side.", "While one sign of carrier conducts, the coefficient depends on how the relaxation time changes with energy, and not on its length. The second set of values has scattering in proportion to the density of states, which in doped crystals missed measurements by more, nearly always falling short, and sometimes had the wrong sign.", "The highest power factor is sought among the dopings of 10¹⁷ to 10²¹ per cm³ that give the coefficient the carriers' own sign, and leave the Fermi level within 0.5 eV of the gap.", "Doping only moves the Fermi level in the static crystal's bands, which is crude at 10²¹ per cm³. Phonon drag and polarons are left out, and whether the crystal can be so doped or so heated isn't calculated.", "The remaining notes are on the crystal's structure and ground state.", "The gap in r²SCAN is typically 20 to 30% too narrow, by our tests.", "With spin–orbit coupling a gap in r²SCAN is usually too narrow, so it needn't be nearer the real one than the gap without."], "values": {"net_doping_per_cm3": [1e+18, 1e+19, 1e+20, 1e+21], "seebeck_coefficient_microvolt_per_K": {"300 K": [602, 405, 215, 62], "600 K": [690, 492, 295, 110], "900 K": [735, 537, 339, 146]}, "seebeck_coefficient_with_scattering_by_density_of_states_microvolt_per_K": {"300 K": [521, 325, 145, 4], "600 K": [626, 428, 232, 55], "900 K": [684, 486, 289, 102]}, "seebeck_coefficient_by_axis_microvolt_per_K": {"a": {"300 K": [603, 406, 217, 60], "600 K": [689, 490, 294, 107], "900 K": [735, 536, 339, 146]}, "c": {"300 K": [600, 403, 212, 68], "600 K": [692, 494, 298, 118], "900 K": [736, 538, 340, 146]}}, "conductivity_over_relaxation_time_1e18_per_ohm_m_s": {"300 K": [0.015, 0.14, 1.4, 8.9], "600 K": [0.0089, 0.089, 0.85, 6.1], "900 K": [0.0057, 0.057, 0.56, 4.4]}, "conductivity_over_relaxation_time_by_axis_1e18_per_ohm_m_s": {"a": {"300 K": [0.016, 0.15, 1.5, 9.8], "600 K": [0.0095, 0.095, 0.91, 6.5], "900 K": [0.0061, 0.061, 0.59, 4.7]}, "c": {"300 K": [0.012, 0.12, 1.2, 7.2], "600 K": [0.0076, 0.076, 0.73, 5.3], "900 K": [0.005, 0.049, 0.48, 3.9]}}, "fermi_level_below_the_valence_band_top_eV": {"300 K": [-0.11, -0.05, 0.01, 0.12], "600 K": [-0.3, -0.18, -0.06, 0.08], "900 K": [-0.52, -0.34, -0.16, 0.04]}, "conductivity_mass_in_electron_masses": {"300 K": [1.9, 1.9, 2.0, 3.2], "600 K": [3.2, 3.2, 3.3, 4.6], "900 K": [4.9, 4.9, 5.1, 6.4]}, "seebeck_mass_in_electron_masses": {"300 K": [2.3, 2.3, 2.4, 2.1], "600 K": [2.3, 2.3, 2.3, 2.0], "900 K": [2.2, 2.2, 2.2, 2.0]}, "highest_power_factor_over_relaxation_time_1e10_W_per_m_K2_s": {"300 K": 7.0, "600 K": 10, "900 K": 10}, "doping_at_that_power_factor_per_cm3": {"300 K": 2e+20, "600 K": 4e+20, "900 K": 6e+20}, "seebeck_coefficient_at_that_power_factor_microvolt_per_K": {"300 K": 161, "600 K": 188, "900 K": 193}, "gap_of_these_bands_eV": 3.63}, "structure": {"cell": {"a": 8.465, "c": 5.126}, "sites": [["Pb", "3e", 0.4207, 0, 0], ["Ga", "3f", 0.7523, 0, 0.5], ["Ge", "2d", "1/3", "2/3", 0.4758], ["Sb", "1a", 0, 0, 0], ["O", "2d", "1/3", "2/3", 0.8114], ["O", "6g", 0.0903, 0.2164, 0.7692], ["O", "6g", 0.1655, 0.7041, 0.3308]], "relaxed_in": "r²SCAN", "starting_structure": "a calculated one from the Materials Cloud three-dimensional crystals database, as copied in the data set Massive Atomic Diversity"}, "ground_state": {"method": "r²SCAN", "program": "dft", "energy_above_hull_meV_per_atom": 0, "magnetic_order": "none"}, "notes_on_the_results": {"notes": ["The bands are r²SCAN's, corrected by a fit to HSE06's own levels at 36 k-points. Near the edges the fit misses a point that is left out of it by about 4 meV, on average.", "The bands have a gap of 3.63 eV, against a gap of 2.86 eV in r²SCAN with spin–orbit coupling.", "Within 0.3 eV of their top, the valence bands have maxima at a point near k = (0, 0, 0.19) (2 valleys, in one spin–orbit branch), at a point near k = (0, 0, 0.19) (2 valleys, in one spin–orbit branch, 0.02 eV lower) and at Γ (one valley, 0.12 eV lower). Here k is in the reciprocal axes of the conventional cell. Valleys with a barrier of under 15 meV between them count as one. Where the coupling parts the spins, a valley that is named for a point may lie beside it."]}, "run_times": {"this_property": ["r²SCAN+SOC single point with band energies, 5 runs (23 atoms, 36 k-points): from 10 s (bands at 3 k-points) to 40 s (bands at 59 k-points) on 16 vCPUs (AMD EPYC), summing to 1.8 min.", "Gaussian-process model of a hybrid's correction to the bands, 3 runs: 1 to 2 s each on 4 vCPUs (Intel Xeon), summing to 5 s.", "HSE06+SOC single point with band energies, 5 runs (23 atoms, 16 k-points, bands at 6 k-points, light settings): 2.1 to 5.4 min each on 32 vCPUs, summing to 21 min.", "BoltzTraP2, band interpolation and Boltzmann transport (23 atoms, 10 bands, 64 irreducible k-points): 4 s on 4 vCPUs (Intel Xeon).", "BoltzTraP2, band interpolation and search for valleys (23 atoms, 10 bands, 64 irreducible k-points): 2 s on 4 vCPUs (Intel Xeon).", "Together these used 12 vCPU-hours."]}}